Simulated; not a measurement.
{"formula": "Ca2MnPtO6", "space_group": "C2/m", "property": "band gap and magnetic moments under pressure", "method": {"name": "r²SCAN+U (U = 1.7 eV on Mn), from cells of slightly less and more volume with the shape and atoms relaxed, at 0 K", "program": "dft", "known_error": "In our tests of r²SCAN on nine mostly stiff crystals without moments, the gap's dE/d ln V was on average 1.0 eV from the measured one and its dE/dP 7 meV per GPa, though a soft crystal's error per GPa can be many times that, and those tests say nothing of a magnet's slopes."}, "notes": ["The slopes leave out spin–orbit coupling, which can change them.", "The remaining notes are on the crystal's structure and ground state.", "In our tests on oxides, the gap in r²SCAN with a U missed measured ones by 0.5 eV on average, and was about as often too wide as too narrow.", "r²SCAN+U can choose the wrong magnetic order, or give one to a crystal that really has none."], "caution": "Some of these results are doubtful; see the notes after them.", "structure": {"cell": {"a": 9.286, "b": 5.345, "c": 5.46, "beta": 125.33}, "sites": [["Ca", "4i", 0.2506, 0, 0.7642], ["Mn", "2a", 0, 0, 0], ["Pt", "2d", 0, 0.5, 0.5], ["O", "4i", 0.2419, 0, 0.3399], ["O", "8j", 0.0576, 0.2462, 0.8159]], "relaxed_in": "r²SCAN+U (U = 1.7 eV on Mn)", "starting_structure": "a calculated one from the Alexandria database"}, "values": {"gap_slope_with_pressure_meV_per_GPa": null, "gap_slope_with_log_volume_eV": null, "least_direct_gap_slope_with_log_volume_eV": null, "log_moment_slope_with_log_volume": null, "hydrostatic_bulk_modulus_GPa": null}, "ground_state": {"method": "r²SCAN+U", "program": "dft", "energy_above_hull_meV_per_atom": 69, "band_gap_eV": 0.58, "band_gap_with_spin_orbit_eV": 0.56, "magnetic_order": "antiferromagnetic", "kind_of_order_is_decided_in_this_method": false}, "notes_on_the_results": {"notes": ["Under pressure the cell's shape doesn't follow smoothly, so the numbers that follow may be far off, and don't count as results. With 2% less and more volume (steps of 0.02 in ln V), and the shape and atoms relaxed, in the same magnetic order, the pressure changes by +3.52 and −4.23 GPa, which is a bulk modulus of 194 GPa. Each 1% of volume changes a by 0.32%, b by 0.44% and c by 0.21%, and the angles too. The r²SCAN+U gap changes by +91 meV when squeezed and by −47 meV when stretched. Those make no single slope. The squeezed side alone gives a dE/d ln V of −4.53 eV and the stretched side −2.35, and neither counts as a result. The least direct gap changes by +120 meV when squeezed and by −57 meV when stretched. Those make no single slope. The squeezed side alone gives a dE/d ln V of −6.02 eV and the stretched side −2.87, and neither counts as a result. The integral of the spin density's size, which is 0.36 μB per atom, changes by −1.66% when squeezed and by +1.86% when stretched, so d ln m/d ln V is 0.88.", "The remaining notes are on the crystal's structure and ground state.", "The magnetic order is undecided, since the lowest states are too close to rank with confidence.", "The gap depends on the order: in r²SCAN+U and on the same k-points, another state, with a net moment of 3.0 μB per formula unit, has a gap that is 0.17 eV narrower."]}, "run_times": {"this_property": ["r²SCAN+U relaxation in a fixed cell, 11 runs (20 atoms, 192 k-points, spin-polarised): from 26 s (3 steps) to 2.7 min (5 steps) on 16 vCPUs, summing to 9.3 min.", "r²SCAN+U single point with band energies, 3 runs (20 atoms, 192 k-points, spin-polarised): from 21 s (bands at 96 k-points) to 24 s (bands at 94 k-points) on 16 vCPUs (AMD EPYC), summing to 68 s.", "Together these used 2.8 vCPU-hours."]}}